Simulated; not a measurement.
{"title": "A matched pair for the selective deposition of Ru: Ru(tmm)(CO)₃, with pyrrole as the inhibitor, on TiN(100) and on Si₃N₄", "precursor": "Ru(tmm)(CO)₃ [tricarbonyl(trimethylenemethane)ruthenium]", "inhibitor": "pyrrole", "co-reactant": "H₂ [hydrogen]", "series": ["Selective deposition: Ru(tmm)(CO)₃ [tricarbonyl(trimethylenemethane)ruthenium], after each inhibitor, on two surfaces. The first is bare TiN(100), and the second is amorphous Si₃N₄ with 4.3 NH₂ and 4.3 NH per nm²"], "method": "Plane-wave PAW DFT, on periodic slabs. Learned potentials quenched any glass and proposed the poses and paths, and r²SCAN+rVV10 refined the lowest, so it gives the structures, bond lengths and charges. The other functionals' energies are single points on those structures, with hybrids only where the slab has a gap. A lower pose or path may exist, and only a few sorts of first reaction were searched. On a layer those were up to three sorts at what is left of the surface, and one attack on the inhibitor.", "known_errors": "Such calculations failed our test of whether they predict a measured selectivity. A kinetic rule, which we fixed beforehand, turned their energies into a call of growth on one surface, on the other, or with no selectivity. It was right for 22 of 50 published cases (44%), where always saying “no selectivity” is right for 25. Of the 25 selective cases it got 6 and had 3 backwards, and it called 9 of the other 25 selective. Where all the functionals agreed it was right for 19 of 38. On 24 further cases it got 11, as does that same guess. This tests the slabs, the energies and that rule together, and says nothing of any one energy's accuracy. The simpler comparisons of rates that are given here weren't tested themselves, and neither they nor the methods' agreement should be read as a forecast of whether or where a film grows. Each surface is one small, ideal patch, which is taken to stay as it is. A rate is that of the most reactive site that was found, however scarce, so a face with few such sites can seem as reactive as one with many. Steps, grain boundaries, dirt, later reactions, the precursor's decomposition in the gas and the growth of nuclei are left out, so a ratio of first steps' rates isn't a film's selectivity. This method's transition states missed our check against measurements: r²SCAN+rVV10 put 18 of 19, mostly of small molecules on silicon and metals, lower against the gas than experiments do, and was off by 0.38 eV on average (76% of their mean size, or 3.7 decades in a rate at 250 °C), and rev-vdW-DF2 by 0.30 eV (59%). A second check judged r²SCAN+rVV10's mean errors by pass marks that we fixed beforehand. Its measurements are mostly of small molecules, and its desorptions mostly of weakly bound ones, near 200 K. The 55 free-energy barriers to desorption from metals were 22% off, mostly too high, which passes, but is no better than guessing one value for all (rev-vdW-DF2 was 30% off, mostly too low, and misses). Without Au and Ag r²SCAN+rVV10's error is 32%, which would miss. The 31 on bare oxides and graphite were 18% off, which passes (rev-vdW-DF2 was 29% off, and misses). The 20 prefactors of desorption were 1.5 decades off, mostly too high, which only just passes, but is no better than guessing one value for all. The 16 free-energy barriers to a first reaction on metals were 26% off, mostly too low, which misses (rev-vdW-DF2 was 26% off, mostly too low, and misses). The 14 free-energy barriers to a layer's decomposition on metals were 51% off, mostly too high, which misses, and is no better than guessing one value for all (rev-vdW-DF2 was 50% off, and misses). The worst was four times too high, in a perfect layer that left its fragments no free site, and 3 more layers gave no value. The 10 chances that a precursor reacts at a collision were 4.2 decades off, too high in 8, which misses, and is no better than guessing one value for all (rev-vdW-DF2 was 4.0 decades off, too high in 8, and misses). About half of those references are our estimates from the dose that saturates a face, whereas the calculation is for its best site. The 12 chances that H₂ or CH₄ reacts at a collision with a metal were 1.6 decades off, too high in 12, which passes (rev-vdW-DF2 was 1.0 decades off, too high in 10, and passes). The 43 full layers' densities were 27% off, which misses. On metals the outcome was right for 42 of 43 molecules that react on heating, and 18 of 27 that leave whole, which misses. Another 5 of its slowest cases hadn't ended. No rate was checked for a precursor of Mo, Ru or Hf, on a native oxide, or for any precursor on a layer. The Si₃N₄ slab isn't in its lowest form. The values here count from the slab as it was prepared, unless they say otherwise.", "definitions": "Energies are electronic ones, in eV, with no zero-point term. A binding energy, a top and a reaction energy count from the surface and the molecule apart, and are negative where they lie lower. A reaction's top is its highest saddle, or what stands in for one, and its products may lie higher still. Its barrier is that top above the whole molecule's bound state, as it's given. No barrier was searched between that state and the gas or a path's start, so the desorption barrier is taken as the binding's size. A reaction's values are those of the site where its path was followed, and its product may lie lower at another. A table of the fastest reaction's rates takes each method's own fastest at each temperature. But on a layer each reaction's way in from the gas was followed too, and gives the top where it's the harder step. A layer's loss counts from the intact layer, with any co-reactant apart. It's that of one of the better-held molecules, so a weaker one may go sooner, and the last ones later. A method that has no value for it is given r²SCAN+rVV10's in the fates. Those and the uptakes are a freshly dosed layer's, before any co-reactant. A star marks what is bound to the surface, and ·H a molecule or ligand that has taken up a hydrogen.", "rates": {"about": "Rates are by transition-state theory, from each named method's energies on r²SCAN+rVV10's structures, with a value for each temperature. The spread is the range of the methods' logarithms. rev-vdW-DF2 and optB88-vdW are close kin, so their agreement shows little. Gases are ideal, with their translation, rigid rotation, symmetry number and spin. Calculated vibrations are r²SCAN+rVV10's harmonic ones, of the whole molecule and of the surface's light atoms that it engages. A small imaginary one counts as real, and any under 50 cm⁻¹ is raised to that. Estimated vibrations come from a rule of ours, which turns a gas's rigid motions into soft vibrations and is fitted to calculated ones, so their prefactors are only typical ones. On 919 calculated states, most of them outside that fit, it misses the free energy's thermal part by 12% on average (about 13-fold in a rate at 280 °C), and by far more with bulky ligands, so it's shifted to match a like calculated state where there is one. For a bulky precursor that is bonded or reacting on an insulator's layer, that shift instead comes from fits of ours to how tightly its structure is held, made on about 4,000 calculated states. With each face left out in turn, they miss those states' thermal part by 5% on average (about threefold in a rate at 250 °C). They're less sure in the most crowded states, and at a top that is no saddle. On a conductor's layer the same fits are used, and are less sure, since they were made on insulators. They're corrected there by half of their mean miss on the clean face, for that precursor or else for others. Every site is taken to cover 0.2 nm², to match the calculated one, to ignore its neighbours and to trap each molecule that strikes it while it's empty. Desorption follows from that by detailed balance. “At once” marks a constant over kT/h, about 10¹³ s⁻¹, where this theory fails and no spread is given. A reaction's rate is how fast an unreacted site is converted for good, if that were its only reaction. A product can fall back until its by-product leaves, or until a further step uses it up, which is assumed to take a second. Only the time that a site spends unreacted is counted, so a rate can exceed that step's. A layer's group that leaves as a molecule counts as lost only once it's in the gas. An H atom that splits off an arriving molecule on a metal is assumed not to return. The rate includes the wait for a molecule, so it can't exceed the collisions, and methods that all reach that limit may still differ on the barrier. Tunnelling, other conformers and a weakly bound molecule's free gliding are left out, so the spread isn't the whole error. These are single steps on an ideal face, and not rates of growth.", "celsius": [150, 250, 350], "pressures_Pa": {"precursor": 10, "inhibitor": 100, "co-reactant": 100}}, "surfaces": {"TiN(100)": {"is": "bare TiN(100)", "work_function_eV": {"r²SCAN+rVV10": 2.79}}, "Si₃N₄": {"is": "amorphous Si₃N₄ with 4.3 NH₂ and 4.3 NH per nm²", "note": "This is one patch of 1.2 nm² of one glass, whose sites differ from each other and from other patches'. Its top has tetrahedra that share an edge, which may be unusually reactive.", "slab's_band_edges_from_the_vacuum_eV": {"r²SCAN+rVV10": {"highest_filled": -4.53, "lowest_empty": -0.76}, "HSE06-D3(BJ)": {"highest_filled": -5.15, "lowest_empty": -0.75}}}}, "precursor_on_the_clean_surfaces": {"TiN(100)": {"whole_molecule": {"held_by": "2 bonds between its C and the face's Ti and 3 bonds between its O and the face's Ti", "shortest_distances_Å": {"its C to the face's Ti": 2.13, "its O to the face's Ti": 2.13}, "its_most_stretched_bond": "C–O, by 8%", "bader_charge_of_the_bound_molecule_e": -1.15, "binding_energy_eV": {"r²SCAN+rVV10": -1.53, "rev-vdW-DF2": -1.04, "optB88-vdW": -1.26, "spread": "0.49 eV (32%)"}, "vibrations": "calculated", "desorption": {"log10_prefactor_per_second_at_250_C": 19.3, "log10_rate_constant_per_second": {"r²SCAN+rVV10": [1.7, 7.4], "rev-vdW-DF2": [7.6, 9.9, 11.4], "optB88-vdW": [5.0, 7.8, 9.6]}}}, "fastest_reaction_by_r²SCAN+rVV10_at_250_C": {"equation": "Ru(tmm)(CO)₃ → Ru(tmm)(CO)₂* + CO*", "doubts": ["Some of these results are doubtful; see the notes after them."], "sort": "scission of its Ru–CO bond", "lengths_at_its_top_Å": {"Ru–C, parting": 2.74}, "bader_charge_of_the_gas's_atoms_at_its_end_e": -1.15, "reaction_energy_eV": {"r²SCAN+rVV10": -1.75, "rev-vdW-DF2": -1.32, "optB88-vdW": -1.57, "spread": "0.43 eV (25%)"}, "vibrations": "calculated", "log10_prefactor_per_second_at_250_C": 13.1, "notes_on_the_results": {"doubts": ["By r²SCAN+rVV10 at 250 °C its product mostly falls back, so its rate rests on the assumed further step, and would be higher if that is quicker, as when its parts move apart on the metal or one of them desorbs.", "Its reaction energy is that of a lower form of the product, to which no way was calculated."]}}, "other_reactions": [{"equation": "Ru(tmm)(CO)₃ → RuC₇H₆O₃*, with new covalent bonds", "r²SCAN+rVV10": {"reaction_energy_eV": -1.32}, "notes_on_the_results": {"doubts": ["At 250 °C its product mostly falls back."]}}, {"equation": "Ru(tmm)(CO)₃ → C₇H₅O₃Ru* + H*, by C–H scission, with the H going to the face's N", "r²SCAN+rVV10": {"reaction_energy_eV": 0.11}, "notes_on_the_results": {"doubts": ["At 250 °C its product mostly falls back."]}}]}, "Si₃N₄": {"whole_molecule": {"held_by": "no bond or hydrogen bond, going by distances", "shortest_distances_Å": {"its H to the face's N": 2.42}, "bader_charge_of_the_bound_molecule_e": -0.03, "binding_energy_eV": {"r²SCAN+rVV10": -0.68, "rev-vdW-DF2": -0.58, "optB88-vdW": -0.78, "HSE06-D3(BJ)": -0.76, "ωB97M-V": -0.72, "spread": "0.20 eV (29%)"}, "vibrations": "calculated", "desorption": {"log10_prefactor_per_second_at_250_C": 17.0, "log10_rate_constant_per_second": {"r²SCAN+rVV10": [10.3, 11.6, 12.4], "rev-vdW-DF2": [11.5, 12.6, "at once"], "optB88-vdW": [9.1, 10.6, 11.7], "HSE06-D3(BJ)": [9.3, 10.8, 11.8], "ωB97M-V": [9.8, 11.2, 12.1], "spread": [2.4, 2.0, null]}}}, "fastest_reaction_by_r²SCAN+rVV10_at_250_C": {"equation": "Ru(tmm)(CO)₃ → Ru(tmm)(CO)₂* + CO", "sort": "loss of its CO to the gas", "lengths_at_its_top_Å": {"Ru–C, parting": 2.59, "Ru–N, forming": 2.79}, "reaction_energy_with_the_by_product_in_the_gas_eV": {"r²SCAN+rVV10": 0.4, "rev-vdW-DF2": 0.5, "optB88-vdW": 0.27, "HSE06-D3(BJ)": 0.17, "ωB97M-V": 0.06, "spread": "0.44 eV (110%)"}, "desorption_barrier_of_the_by_product_eV": {"r²SCAN+rVV10": 0.23, "rev-vdW-DF2": 0.2, "optB88-vdW": 0.27, "HSE06-D3(BJ)": 0.23, "ωB97M-V": 0.22, "spread": "0.07 eV (30%)"}, "vibrations": "calculated", "log10_prefactor_per_second_at_250_C": 13.0}, "other_reactions": [{"equation": "N–H* + Ru(tmm)(CO)₃ → N–Ru(CO)₃(tmm·H)*", "doubts": ["Some of these results are doubtful; see the notes after them."], "r²SCAN+rVV10": {"reaction_energy_eV": -0.41}, "notes_on_the_results": {"doubts": ["At 250 °C its product mostly falls back.", "Its saddle is very loose, or another motion's.", "Its reaction energy is that of a lower form of the product, to which no way was calculated."]}}, {"equation": "Ru(tmm)(CO)₃ → RuC₇H₆O₃(NH₂)*, with what it took from the face in brackets", "r²SCAN+rVV10": {"reaction_energy_eV": -0.61}}]}}, "inhibitor_on_the_clean_surfaces": {"TiN(100)": {"whole_molecule": {"held_by": "no bond or hydrogen bond, going by distances", "shortest_distances_Å": {"its C to the face's Ti": 2.96}, "bader_charge_of_the_bound_molecule_e": 0.01, "binding_energy_eV": {"r²SCAN+rVV10": -0.8, "rev-vdW-DF2": -0.67, "optB88-vdW": -0.77, "spread": "0.13 eV (16%)"}, "vibrations": "calculated", "desorption": {"log10_prefactor_per_second_at_250_C": 16.1, "log10_rate_constant_per_second": {"r²SCAN+rVV10": [7.8, 9.4, 10.5], "rev-vdW-DF2": [9.4, 10.7, 11.6], "optB88-vdW": [8.1, 9.7, 10.7], "spread": [1.6, 1.3, 1.1]}}}, "fastest_reaction_by_r²SCAN+rVV10_at_250_C": {"equation": "pyrrole → NC₄H₄* + H*, by N–H scission, with the H going to the face's N", "doubts": ["Some of these results are doubtful; see the notes after them."], "sort": "scission of its N–H bond at the face's N", "lengths_at_its_top_Å": {"N–H, parting": 1.37, "H–N, forming": 1.22}, "bader_charge_of_the_gas's_atoms_at_its_end_e": -0.34, "vibrations": "calculated", "log10_prefactor_per_second_at_250_C": 12.5, "notes_on_the_results": {"doubts": ["By r²SCAN+rVV10 at 250 °C its H could return within a second, so its rate holds only if that H is carried off."]}}, "other_reactions": [{"equation": "pyrrole → C₄H₄N* + H*, by C–H scission, with the H going to the face's N", "notes_on_the_results": {"doubts": ["At 250 °C its product mostly falls back."]}}, {"equation": "pyrrole → C₄H₄N* + H*, by C–H scission, on the face's metal atoms"}]}, "Si₃N₄": {"whole_molecule": {"held_by": "1 hydrogen bond between its H and the face's N", "shortest_distances_Å": {"its H to the face's N": 2.07}, "bader_charge_of_the_bound_molecule_e": -0.03, "binding_energy_eV": {"r²SCAN+rVV10": -0.79, "rev-vdW-DF2": -0.72, "optB88-vdW": -0.82, "HSE06-D3(BJ)": -0.86, "ωB97M-V": -0.8, "spread": "0.14 eV (18%)"}, "vibrations": "calculated", "desorption": {"log10_prefactor_per_second_at_250_C": 16.2, "log10_rate_constant_per_second": {"r²SCAN+rVV10": [8.0, 9.6, 10.6], "rev-vdW-DF2": [8.8, 10.3, 11.2], "optB88-vdW": [7.7, 9.3, 10.4], "HSE06-D3(BJ)": [7.2, 8.9, 10.1], "ωB97M-V": [7.9, 9.5, 10.5], "spread": [1.6, 1.4, 1.1]}}}, "fastest_reaction_by_r²SCAN+rVV10_at_250_C": {"equation": "pyrrole → NC₄H₄* + H*, by N–H scission, opening one of the face's Si–N bonds", "doubts": ["Its top is the highest structure on the lowest way through all that DFT's search calculated, and may be no true saddle.", "Where a top has no imaginary vibration, its softest one is taken as the reaction's.", "Some of these results are doubtful; see the notes after them."], "sort": "scission of its N–H bond", "lengths_at_its_top_Å": {"N–H, parting": 2.75, "N–Si, parting": 1.87, "H–N, forming": 1.02, "N–Si, forming": 2.72}, "bader_charge_of_the_gas's_atoms_at_its_end_e": -0.45, "vibrations": "calculated", "notes_on_the_results": {"doubts": ["An approximate top stands in for its transition state, so its rate is rough. By r²SCAN+rVV10 at 250 °C its product mostly falls back, so its rate rests on the assumed further step, and would be higher if that is quicker.", "Its top has no imaginary vibration among the atoms that were moved, so it's very flat, or needs more of the face to move."]}}, "other_reactions": [{"equation": "NH₂* + pyrrole → NC₄H₄* + NH₃", "r²SCAN+rVV10": {"reaction_energy_with_the_by_product_in_the_gas_eV": -0.33}}]}}, "inhibitor_layers": {"TiN(100)": {"form": "a layer of C₄H₄N from pyrrole, held by N–Ti bonds (pyrrole → C₄H₄N* + ½ H₂)", "molecules_in_the_cell": 7, "molecules_per_nm2": 3.9, "height_Å": 4.4, "bonds_to_the_face": {"C–Ti": {"for_each_molecule": 0.4, "mean_Å": 2.6}, "N–Ti": {"for_each_molecule": 1.0, "mean_Å": 2.07}}, "share_of_the_face_hidden_from_above": 0.86, "widest_opening_from_above_Å": 1.8, "widest_opening_with_one_missing_Å": 3.9, "energy_of_adding_the_first_eV": {"r²SCAN+rVV10": -1.28, "rev-vdW-DF2": -1.03, "optB88-vdW": -1.18, "spread": "0.25 eV (20%)"}, "loss_by_H₂": {"equation": "C₄H₄N* + H₂ → pyrrole + H*", "doubts": ["Some of these results are doubtful; see the notes after them."], "reaction_energy_with_the_by_product_in_the_gas_eV": {"r²SCAN+rVV10": 1.05, "rev-vdW-DF2": 0.96, "optB88-vdW": 1.14, "spread": "0.18 eV (17%)"}, "vibrations": "calculated", "log10_rate_per_molecule_per_second": {"r²SCAN+rVV10": [-6.4, -4.5, -3.2], "rev-vdW-DF2": [-6.9, -4.9, -3.6], "optB88-vdW": [-7.0, -5.0, -3.6], "spread": [0.6, 0.5, 0.4]}, "notes_on_the_results": {"doubts": ["A path with a saddle 0.15 eV lower was passed over, for its poorer product or its other stages.", "This is of H₂'s binding. The face has rearranged under the bound molecule, in that 1 of its Ti–C bonds parted. The binding includes that, and no barrier to it was searched for."]}}}, "Si₃N₄": {"form": "a layer of C₄H₄N and H from pyrrole, held by N–Si bonds, in which each molecule has opened one of the face's own bonds (pyrrole → C₄H₄N* + H*)", "doubts": ["Some of these results are doubtful; see the notes after them."], "molecules_in_the_cell": 2, "molecules_per_nm2": 1.7, "height_Å": 3.8, "bonds_to_the_face": {"N–Si": {"for_each_molecule": 1.0, "mean_Å": 1.76}}, "share_of_the_face_hidden_from_above": 0.4, "widest_opening_from_above_Å": 6.9, "widest_opening_with_one_missing_Å": 8.5, "face's_protons_left_in_the_cell": {"N–H": 17}, "energy_of_adding_the_first_eV": {"r²SCAN+rVV10": -2.04, "rev-vdW-DF2": -1.89, "optB88-vdW": -2.06, "HSE06-D3(BJ)": -1.98, "ωB97M-V": -2.02, "spread": "0.17 eV (8%)"}, "notes_on_the_results": {"doubts": ["By r²SCAN+rVV10 this form wouldn't be taken up in 100 s at 100 Pa and then stay for a second, between 100 and 300 °C, so the layer may not form.", "The layer that we call full hides 40% of the face, not counting the face's own groups, and has an opening 6.9 Å wide. One more molecule can be added, and only our criterion on its energy stops the layer there.", "Its first molecule's energy is -2.04 eV in r²SCAN+rVV10, where the separate calculation of its reactions on the clean face gave -0.69, at another site or in another pose or cell."]}}}, "precursor_on_a_full_layer": {"TiN(100)": {"cell": "1.78 nm², with 223 atoms in the slab and its layer, 2×2 k-points and a cutoff of 540 eV", "not_searched": ["The clean face's reaction Ru(tmm)(CO)₃ → C₇H₅O₃Ru* + H*, by C–H scission, with the H going to the face's N wasn't searched here.", "The clean face's reaction Ru(tmm)(CO)₃ → RuC₇H₆O₃*, with new covalent bonds wasn't searched here."], "whole_molecule": {"held_by": "bonding of its O to the face's Ti", "shortest_distances_Å": {"its O to the face's Ti": 2.26}, "height_of_its_Ru_above_the_undisturbed_layer's_highest_heavy_atom_Å": 0.9, "bader_charge_of_the_bound_molecule_e": -0.05, "binding_energy_eV": {"r²SCAN+rVV10": -1.04, "rev-vdW-DF2": -0.8, "optB88-vdW": -1.1, "spread": "0.30 eV (29%)"}, "vibrations": "estimated", "desorption": {"log10_prefactor_per_second_at_250_C": 17.8, "log10_rate_constant_per_second": {"r²SCAN+rVV10": [6.2, 8.5, 9.9], "rev-vdW-DF2": [9.1, 10.7, 11.9], "optB88-vdW": [5.5, 7.9, 9.4], "spread": [3.6, 2.5]}}}}, "Si₃N₄": "It wasn't calculated, since this layer isn't shown to stay at any of these temperatures, by any of the methods."}, "precursor_on_a_layer_with_one_molecule_missing": {"TiN(100)": {"cell": "1.78 nm², with 214 atoms in the slab and its layer, 2×2 k-points and a cutoff of 540 eV", "doubts": ["Some of these results are doubtful; see the notes after them."], "not_searched": ["The clean face's reaction Ru(tmm)(CO)₃ → C₇H₅O₃Ru* + H*, by C–H scission, with the H going to the face's N wasn't searched here.", "The clean face's reaction Ru(tmm)(CO)₃ → RuC₇H₆O₃*, with new covalent bonds wasn't searched here."], "whole_molecule": {"held_by": "bonding of its O to the face's Ti", "shortest_distances_Å": {"its O to the face's Ti": 2.27}, "height_of_its_Ru_above_the_undisturbed_layer's_highest_heavy_atom_Å": 0.0, "bader_charge_of_the_bound_molecule_e": -0.08, "binding_energy_eV": {"r²SCAN+rVV10": -1.18, "rev-vdW-DF2": -0.85, "optB88-vdW": -1.19, "spread": "0.34 eV (29%)"}, "vibrations": "estimated", "desorption": {"log10_prefactor_per_second_at_250_C": 18.3, "log10_rate_constant_per_second": {"r²SCAN+rVV10": [5.2, 7.7, 9.4], "rev-vdW-DF2": [9.0, 10.8, 12.0], "optB88-vdW": [5.0, 7.6, 9.3], "spread": [4.0, 3.2, 2.7]}}}, "fastest_reaction_by_r²SCAN+rVV10_at_250_C": {"equation": "[C₄H₄N]* + Ru(tmm)(CO)₃ → [C₄H₄N]Ru(tmm)(CO)₂* + CO, where the inhibitor's group is in square brackets", "doubts": ["Some of these results are doubtful; see the notes after them."], "sort": "an attack at a lone pair of the inhibitor's N", "lengths_at_its_top_Å": {"Ru–C, parting": 2.81, "Ru–N, forming": 2.75}, "reaction_energy_with_the_by_product_in_the_gas_eV": {"r²SCAN+rVV10": 0.02, "rev-vdW-DF2": 0.24, "optB88-vdW": -0.07, "spread": "0.31 eV"}, "desorption_barrier_of_the_by_product_eV": "The products lie under 0.1 eV higher apart than where the path ended, which may be a strained state.", "vibrations": "estimated", "notes_on_the_results": {"doubts": ["Its saddle wasn't followed down to the reactants and the products."]}}, "other_reactions": [{"equation": "Ru(tmm)(CO)₃ → Ru(tmm)(CO)₂* + CO*", "doubts": ["Some of these results are doubtful; see the notes after them."], "notes_on_the_results": {"doubts": ["It rises to its products, with no saddle.", "At 250 °C its product mostly falls back.", "The search moved inhibitors by up to 2.3 Å across the face, and the energies include that. No barrier to those moves was calculated, so the layer may block more than this shows."]}}], "notes_on_the_results": {"doubts": ["The search moved inhibitors by up to 2.3 Å across the face, and the energies include that. No barrier to those moves was calculated, so the layer may block more than this shows."]}}, "Si₃N₄": "It wasn't calculated, since this layer isn't shown to stay at any of these temperatures, by any of the methods."}, "comparison": {"about": "These are calculated steps on ideal slabs, and no forecast of whether or where a film grows, even where the methods agree. A rule that we built on such steps called 22 of 50 published cases of selective deposition rightly (44%), where always saying “no selectivity” gets 25. What follows comes from the same states as the rates above. The precursor's uptake is how often an empty site gains it for at least a second. Where the bound molecule stays that long, every collision is assumed to count, less any that a calculated saddle before that state turns back. Otherwise it's the collisions times the chance of its likeliest reaction that leaves its central atom there. It has a range where a product can fall back or carry that atom off, or where the whole molecule, if it ignored its neighbours, would fill most sites but leaves within a second, as the further step that uses that state up takes a second or no time. Where r²SCAN+rVV10 has a by-product leave within that second, its calculated exit is the further step, and gives no range. By our own criterion the inhibitor stays where a lone molecule takes the layer's form within 100 s at 100 Pa, and then can't return to the gas within a second. A form that loses an H to a metal, or an acidic one to a bare metallic nitride's N or a metal's adsorbed O (whose hop to the metal is assumed), stays instead unless it's over 0.2 eV uphill in free energy, with that H adsorbed or gone as H₂ at 0.1 Pa, and always where we lack the H's energy. The layer is then taken to be complete, unless heat removes one of its molecules, or takes one over the top of a scission on a metal (other than a β hydrogen's), within a second, which may only thin it, and the precursor then has no rate. Nor has it where a form that wouldn't last crosses such a top, or loses one of two fragments other than H, sooner than it returns to the gas. Otherwise, where no form stays the surface is taken to be clean, though a few molecules may still break there, and where only another form does, whose layer wasn't calculated, the precursor has no rate. A layer is full by our own cut-off on what a further molecule gains, and a missing molecule's site is as it was before the inhibitor came. Further bonds, cross-links and reactions of a molecule's leftover ligands are left out, and only a few sorts of loss were searched. A form that has given off a by-product is assumed not to return, though on a hydroxylated oxide it might, by taking a neighbouring OH's proton.", "the_inhibitor's_fate": {"TiN(100)": {"note": "These leave out its decomposition, which has no calculated rate.", "r²SCAN+rVV10": ["stays unless it decomposes", "stays unless it decomposes", "stays unless it decomposes"], "rev-vdW-DF2": ["stays unless it decomposes", "stays unless it decomposes", "stays unless it decomposes"], "optB88-vdW": ["stays unless it decomposes", "stays unless it decomposes", "stays unless it decomposes"]}, "Si₃N₄": {"r²SCAN+rVV10": ["doesn't stay by the paths that were found", "doesn't stay by the paths that were found", "doesn't stay by the paths that were found"], "rev-vdW-DF2": ["doesn't stay by the paths that were found", "doesn't stay by the paths that were found", "doesn't stay by the paths that were found"], "optB88-vdW": ["doesn't stay by the paths that were found", "doesn't stay by the paths that were found", "doesn't stay by the paths that were found"], "HSE06-D3(BJ)": ["doesn't stay by the paths that were found", "doesn't stay by the paths that were found", "doesn't stay by the paths that were found"], "ωB97M-V": ["doesn't stay by the paths that were found", "doesn't stay by the paths that were found", "doesn't stay by the paths that were found"]}}, "log10_of_the_precursor's_uptake_on_TiN(100)_over_that_on_Si₃N₄": {"without the inhibitor": {"r²SCAN+rVV10": ["9.8 to 14.6", "7.6 to 13.8", "4.3 to 12.1"], "rev-vdW-DF2": ["6.8 to 14.6", "3.6 to 12.0", "0.9 to 9.7"], "optB88-vdW": ["6.6 to 12.8", "3.6 to 11.2", "0.9 to 9.0"], "spread": [3.2, 4.0]}}, "at_250_C": {"the inhibitor": "By r²SCAN+rVV10, on TiN(100) the inhibitor stays unless it decomposes, and on Si₃N₄ it doesn't stay by the paths that were found. On TiN(100) the layer's form lasts only if the H that it loses is carried off. On TiN(100) no rate is given for the layer's loss by heat. On Si₃N₄ the inhibitor's own barrier is rough, as its top is no saddle.", "without the inhibitor": "By r²SCAN+rVV10, on TiN(100) the precursor is taken up by reacting (Ru(tmm)(CO)₃ → Ru(tmm)(CO)₂* + CO*), at about 10^3 s⁻¹, or at about 10^4 s⁻¹ if the product of another path (Ru(tmm)(CO)₃ → RuC₇H₆O₃*, with new covalent bonds), which can fall back, is used up at once. On Si₃N₄ the precursor is taken up by reacting (Ru(tmm)(CO)₃ → Ru(tmm)(CO)₂* + CO), at about 10^-10 s⁻¹, or at about 10^-5 s⁻¹ if the product of another path (N–H* + Ru(tmm)(CO)₃ → N–Ru(CO)₃(tmm·H)*), which can fall back, is used up at once. Its calculated uptake is at least tenfold faster on TiN(100) by all 3 methods."}}, "run_times": {"about": "Measured hours of all the calculations that this pair draws on, most of which other records share. A card is a GPU.", "programs": ["dft", "dft", "PET-MAD-S 1.6.0", "simple-dftd3 1.7"], "r²SCAN+rVV10": {"core_hours": 1504.14}, "rev-vdW-DF2": {"core_hours": 151.35}, "optB88-vdW": {"core_hours": 183.08}, "HSE06-D3(BJ)": {"core_hours": 3.58, "card_hours": 0.12}, "ωB97M-V": {"core_hours": 6.6, "card_hours": 0.22}, "searches, and other runs": {"core_hours": 610.59, "card_hours": 0.31}}}